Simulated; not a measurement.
{"formula": "BaAu2As2", "space_group": "P2_1/m", "property": "Mössbauer parameters", "of": {"nucleus": "197Au"}, "method": {"name": "r²SCAN", "program": "dft", "known_error": "Those of linear gold(I) were 11 to 38% too small, and those of square-planar gold(III) up to 1.9 mm/s off, most of all where the measured one is near zero."}, "notes": ["Spin–orbit coupling is left out, which can move the gradients at and beside Au. In our tests it moved some heavy elements' by next to nothing, and Bi's in Bi₂Se₃ by over half."], "caution": "The crystal's structure or ground state is in some doubt; see the notes after the results.", "values": {"sites": {"Au1": {"isomer_shift_mm_per_s": null, "quadrupole_splitting_mm_per_s": -0.71, "Vzz_1e21_V_per_m2": -6.12, "asymmetry": 0.75, "Vzz_axis": "towards a neighbouring As"}, "Au2": {"isomer_shift_mm_per_s": null, "quadrupole_splitting_mm_per_s": 0.74, "Vzz_1e21_V_per_m2": 6.83, "asymmetry": 0.34, "Vzz_axis": "at 69° to its shortest bond (to As)"}}}, "structure": {"cell": {"a": 4.796, "b": 4.685, "c": 10.332, "beta": 90.24}, "sites": [["Ba", "2e", 0.2463, 0.25, 0.249], ["Au", "2e", 0.2509, 0.25, 0.8821], ["Au", "2e", 0.7002, 0.25, 0.4936], ["As", "2e", 0.2066, 0.25, 0.6282], ["As", "2e", 0.7484, 0.25, 0.9991]], "relaxed_in": "r²SCAN", "starting_structure": "a calculated one, made by putting other elements into a structure from the Materials Project or the Crystallography Open Database and relaxing it with the learned potential PET-OMat"}, "ground_state": {"method": "r²SCAN", "program": "dft", "energy_above_hull_meV_per_atom": 55, "magnetic_order": "none"}, "notes_on_the_results": {"notes": ["The parameters are for atoms at rest. Velocities are for the γ ray of 77.3 keV. The splitting has the sign of eQVzz, for the ground level's tabulated quadrupole moment Q of +547 mb (Stone, IAEA, INDC(NDS)-0833, 2021). A site's number counts its element's sites in the structure's order.", "At Au1 the isomer shift comes out as +2.07 mm/s.", "At Au2 the isomer shift comes out as +0.90 mm/s.", "By Löwdin's projections in the DFT code, Au1's d orbitals hold 9.56 electrons, and dxy + dx²−y² − (dxz + dyz)/2 − dz² is −0.02, with z along the axis of Vzz; Au2's d orbitals hold 9.67 electrons, and dxy + dx²−y² − (dxz + dyz)/2 − dz² is −0.03, with z along the axis of Vzz. These counts move charge from anions to cations, so they compare only between sites with like neighbours, and to about 0.03 electron. A positive imbalance makes Vzz more positive, but uneven p orbitals, which aren't counted, often outweigh it.", "The isomer shift is against a source in Pt, from the density at the nucleus by a straight line that is fitted to the measured shifts of 12 sites. It misses those by nearly a fifth of their range, so the shift isn't given as a value.", "The remaining notes are on the crystal's structure and ground state.", "Learned potentials relaxed some other structures of this formula and put them higher, and DFT didn't calculate them, so one may still be lower."]}, "run_times": {"this_property": ["r²SCAN single point with electric field gradients (10 atoms, 1,716 k-points): 3.2 min on 16 vCPUs (Intel Xeon).", "r²SCAN single point with electric field gradients on a coarser k-mesh as a check (10 atoms, 784 k-points): 4.0 min on 4 vCPUs (Intel Xeon).", "r²SCAN single point (10 atoms, 360 k-points): 20 s on 16 vCPUs (AMD EPYC).", "Together these used 72 vCPU-minutes."]}}